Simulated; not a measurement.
{"formula": "MgZnNiTi3O9", "space_group": "P3", "property": "refractive index and optical absorption", "method": {"name": "r²SCAN+U by independent particles, moved to HSE06's gap, without excitons, local fields, phonons or spin–orbit coupling", "program": "dft", "known_error": "We have no test on magnets, and in our tests on 54 other crystals with direct gaps over 1.2 eV, it missed the refractive index measured below the gap by 3% on average."}, "notes": ["In a magnet one shift for all transitions is crude, and those within an ion's own shell, which colour many such crystals, are missing.", "The onsets share the error of HSE06's gap. In our tests on 44 magnetic insulators of 3d metals, HSE06 missed the measured gap, mostly an edge of absorption, by 0.7 eV on average, and was usually too wide.", "The remaining notes are on the crystal's structure and ground state.", "In our tests on oxides of divalent Mn or Ni, the gap in r²SCAN with a U was mostly too narrow, by up to 1.8 eV.", "r²SCAN+U can choose the wrong magnetic order, or give one to a crystal that really has none."], "caution": "The crystal's structure or ground state is in some doubt; see the notes after the results.", "values": {"refractive_index_at_long_wavelengths": 2.16, "electronic_permittivity": 4.68, "refractive_index_at_589_nm": 2.23, "refractive_index_at_589_nm_by_polarisation": {"across c": 2.28, "along c": 2.12}, "birefringence_at_long_wavelengths": 0.139, "birefringence_at_589_nm": 0.155, "abbe_number": 25, "onset_of_direct_absorption_at_1_per_μm_eV": 4.61, "onset_above_band_gap_eV": 0.09, "onset_of_direct_absorption_at_10_per_μm_eV": 4.85, "direct_absorption_at_589_nm_per_μm": 0, "efficiency_of_an_ideal_solar_cell_0.5_μm_thick_by_direct_absorption_percent": 0.0}, "structure": {"cell": {"a": 5.058, "c": 13.861}, "sites": [["Mg", "1a", 0, 0, 0], ["Mg", "1b", "1/3", "2/3", 0.3322], ["Zn", "1a", 0, 0, 0.7125], ["Zn", "1c", "2/3", "1/3", 0.6578], ["Ni", "1b", "1/3", "2/3", 0.0379], ["Ni", "1c", "2/3", "1/3", 0.3705], ["Ti", "1a", 0, 0, 0.2089], ["Ti", "1a", 0, 0, 0.4971], ["Ti", "1b", "1/3", "2/3", 0.5406], ["Ti", "1b", "1/3", "2/3", 0.8325], ["Ti", "1c", "2/3", "1/3", 0.1638], ["Ti", "1c", "2/3", "1/3", 0.8743], ["O", "3d", 0.0175, 0.6473, 0.9338], ["O", "3d", 0.0201, 0.7049, 0.5988], ["O", "3d", 0.0357, 0.3522, 0.4397], ["O", "3d", 0.3141, 0.0166, 0.1071], ["O", "3d", 0.3518, 0.3141, 0.2665], ["O", "3d", 0.3705, 0.0176, 0.7746]], "relaxed_in": "r²SCAN+U (U = 2.4 eV on Ni and 1.4 eV on Ti)", "starting_structure": "a calculated one from the Materials Project"}, "ground_state": {"method": "r²SCAN+U", "program": "dft", "energy_above_hull_meV_per_atom": 12, "magnetic_order": "ferrimagnetic", "kind_of_order_is_decided_in_this_method": false}, "notes_on_the_results": {"notes": ["Every transition is moved up by 1.06 eV, which makes the least direct gap 4.51 eV, as in HSE06. That is also its band gap.", "The transition across r²SCAN+U's least direct gap, at L, is weak: its Kane energy 2|p|²/m is 0.01 eV, as a mean over polarisations. The first transition at that point whose mean Kane energy is 1 eV or more lies 0.66 eV higher.", "Up to 12 eV, the mean ε₂, smoothed, has peaks of 6.2 at 5.6 eV and 8.1 at 8.4 eV.", "The remaining notes are on the crystal's structure and ground state.", "The magnetic order is undecided, since the lowest states are too close to rank with confidence. Its opposed Ni moments are equal, as in an antiferromagnet, and it counts as ferrimagnetic only because no symmetry relates their sites."]}, "run_times": {"this_property": ["HSE06 single point (30 atoms, 32 k-points, spin-polarised): 83 s on 16 vCPUs (AMD EPYC).", "r²SCAN+U single point with independent-particle optics, 2 runs (30 atoms, 150 k-points, spin-polarised): 2.0 min (1 k-point for the optics, 83 empty bands) and 15 min (114 empty bands) on 16 vCPUs (AMD EPYC).", "Together these used 5.0 vCPU-hours."]}}